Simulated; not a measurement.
{"formula": "MgAl2B28", "space_group": "Cm", "property": "refractive index and optical absorption", "method": {"name": "r²SCAN by independent particles, moved to HSE06's gap, without excitons, local fields, phonons or spin–orbit coupling", "program": "dft", "known_error": "In our tests on 54 crystals with direct gaps over 1.2 eV, it missed the refractive index measured below the gap by 3% on average, while Abbe numbers were about a quarter too high, and absorption near the edge was often only half the measured."}, "notes": ["The onsets share the error of HSE06's gap. In our tests on 150 semiconductors to which it gave 1 to 4 eV, HSE06 missed the measured gap by 0.3 eV on average, and was up to about 1 eV too narrow in ionic ones.", "Coordinates of k are in the reciprocal axes of the conventional cell."], "caution": "The crystal's structure or ground state is in some doubt; see the notes after the results.", "structure": {"cell": {"a": 9.918, "b": 10.233, "c": 5.872, "beta": 125.71}, "sites": [["Mg", "2a", -0.0054, 0, 0.057], ["Al", "2a", 0.2738, 0, 0.9221], ["Al", "2a", 0.6108, 0, 0.8581], ["B", "4b", 0.0265, 0.1851, 0.3717], ["B", "4b", 0.0249, 0.1848, 0.6799], ["B", "4b", 0.0402, 0.3356, 0.5395], ["B", "4b", 0.1862, 0.3383, 0.1933], ["B", "4b", 0.1984, 0.1873, 0.3572], ["B", "4b", 0.1991, 0.1881, 0.0457], ["B", "4b", 0.2401, 0.403, 0.7378], ["B", "4b", 0.3143, 0.3324, 0.5666], ["B", "4b", 0.3161, 0.3302, 0.0692], ["B", "4b", 0.3382, 0.0852, 0.341], ["B", "4b", 0.3862, 0.417, 0.3889], ["B", "4b", 0.4064, 0.172, 0.6575], ["B", "4b", 0.4131, 0.1737, 0.1679], ["B", "4b", 0.4807, 0.0996, 0.9814]], "relaxed_in": "r²SCAN", "starting_structure": "a calculated one from the Materials Project"}, "values": {"refractive_index_at_long_wavelengths": 3.05, "electronic_permittivity": 9.29, "refractive_index_at_589_nm": 3.4, "refractive_index_at_589_nm_by_polarisation": {"nearly perpendicular to the ab plane": 3.3, "at 9° from a": 3.42, "along b": 3.49}, "birefringence_at_long_wavelengths": 0.077, "birefringence_at_589_nm": 0.187, "abbe_number": null, "onset_of_direct_absorption_at_1_per_μm_eV": 1.8, "onset_above_band_gap_eV": 0.76, "onset_of_direct_absorption_at_10_per_μm_eV": 2.12, "direct_absorption_at_589_nm_per_μm": 9.1, "efficiency_of_an_ideal_solar_cell_0.5_μm_thick_by_direct_absorption_percent": 14.2}, "ground_state": {"method": "r²SCAN", "program": "dft", "energy_above_hull_meV_per_atom": 22, "magnetic_order": "none"}, "notes_on_the_results": {"notes": ["Every transition is moved up by 0.40 eV, which makes the least direct gap 1.53 eV, as in HSE06. The band gap in HSE06 is 1.04 eV, and without phonons nothing is absorbed between the two.", "The transition across r²SCAN's least direct gap, at a point near k = (1.01, 0, −0.43), is weak: its Kane energy 2|p|²/m is 0.04 eV, as a mean over polarisations. The first transition at that point whose mean Kane energy is 1 eV or more lies 2.66 eV higher.", "Some polarisation reaches 1 per μm at 1.75 eV, and at 1.83 eV all of them do, a spread of 0.09 eV. The first polarisation lies along b and the last at 27° from a, 90° apart.", "Up to 9 eV, the mean ε₂, smoothed by 0.1 eV, has peaks of 2.5 at 2.1 eV and 14 at 7.1 eV.", "Light of 589 nm lies above the direct gap, so the index there is the real part of a complex one, which we haven't tested and which can change fast with the wavelength. The mean index doesn't rise from 656 nm to 486, where it is 3.45 and 3.12, so it has no Abbe number.", "Sunlight (AM1.5G) offers 46.3 mA/cm² above the band gap of 1.04 eV, of which a film 500 nm thick on a mirror, with no reflection at its front, absorbs 21.2 by direct transitions. With only the radiative loss of a perfect absorber with that gap, a film's efficiency would be 14.2%. With so indirect a gap a real film also absorbs with a phonon's help, as silicon does, and could be far more efficient.", "The remaining notes are on the crystal's structure and ground state.", "The crystal's relaxation moved far from the starting structure.", "The crystal lies 22 meV per atom above another structure of this formula, one from the Materials Project in space group P1.", "At its size, the gap in r²SCAN is typically 20 to 40% too narrow, by our tests, and can be under half the real one."]}, "run_times": {"this_property": ["HSE06 single point with band energies (31 atoms, 75 k-points, bands at 8 k-points): 40 s on 16 vCPUs (AMD EPYC).", "r²SCAN single point with independent-particle optics (31 atoms, 144 k-points, 72-point k-mesh for the optics, 116 bands, k·p interpolation between the k-points): 28 s on 16 vCPUs (AMD EPYC).", "r²SCAN single point with independent-particle optics (31 atoms, 144 k-points, 1 k-point for the optics, 37 empty bands): 16 s on 16 vCPUs (AMD EPYC).", "Together these used 22 vCPU-minutes."]}}